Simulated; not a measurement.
{"material": "amorphous SiO₂/largely crystalline HfO₂ with an oxide layer of 50% Ba and 50% In", "family": "dipole layers between amorphous silica and largely crystalline hafnia", "design": {"dopant": "In", "codopant": "Ba", "share": 50}, "added_cations_1e14_per_cm2": {"Ba": 3.63, "In": 3.63}, "method": "Learned potentials made this structure. NEP89 quenched the two films, and PET-MAD relaxed them, and then, with every mass set to 25 u, melted the middle of the stack at 5000 K, held it at 3200 K for 4.5 ps, cooled it to 1400 K in 9 ps and then to 100 K, and relaxed it. r²SCAN at 500 eV (PAW, Γ point, dipole correction) then relaxed it for up to 12 steps, towards 0.12 eV/Å. Atoms tagged 0 stayed where the potentials put them, and those tagged 2 moved as one body. The undoped stacks' and crystalline oxides' values were calculated beforehand in the DFT code, with the same PAW files. A threshold shift is the vacuum step of a blank, which is the same stack with a layer of HfO₂, less this stack's.", "check_against_measurements": "This method missed its check: for six elements, differences between mean shifts were 0.32 V off, where 0.25 was allowed and predicting no change gives 0.44. That supports a large change's direction, and not its size. The other quantities are unchecked. No measured shift was compared for Ba. No measured shift was compared for In.", "limits": "There is no silicon channel, gate metal or fixed charge, and the layer was put at the interface by hand. The potentials have no explicit long-range electrostatics. PET-MAD's energies favour large dipoles more than r²SCAN's do, so it probably exaggerates differences between layers. The slab's free faces can set its gap. The melt's height is fixed by an assumed volume for each oxide, which the added thickness mostly repeats.", "note": "This is one small glass. Its step scatters from glass to glass by 0.6 to 1.2 V, depending on the layer, so only the mean of many is a prediction. A state's shares are as the DFT code divides it among the atoms, and another division would give other shares.", "zero_of_the_shifts": "The blank only adds HfO₂ to HfO₂, which should shift nothing, yet its vacuum step lies 0.26 ± 0.05 V from that of the stack with no layer, for an unknown cause. So the zero of these shifts is unsure by about that much, and those from the blank were mostly more negative than the measured ones.", "threshold_shift_of_all_cells_V": {"mean": -0.942, "standard_error": 0.076, "cells": 127, "mean_from_the_stack_with_no_layer": -0.672}, "r2SCAN": {"vacuum_step_hafnia_less_silica_eV": 0.766, "slab_gap_eV": 2.208, "highest_filled_state_shares": {"O": 0.95, "Si": 0.0, "Hf": 0.04, "In": 0.0, "Ba": 0.0}, "lowest_empty_state_shares": {"O": 0.49, "Si": 0.5, "Hf": 0.0, "In": 0.0, "Ba": 0.0}, "threshold_shift_V": -2.194, "largest_force_left_eV_per_angstrom": 0.19, "dopants": {"Ba": {"effective_coordination_number": 6.02, "oxygen_bond_angstrom": 2.71, "share_of_its_oxygens_on_Si": 0.71, "share_of_its_oxygens_on_Hf": 0.48}, "In": {"effective_coordination_number": 5.47, "oxygen_bond_angstrom": 2.17, "share_of_its_oxygens_on_Si": 0.36, "share_of_its_oxygens_on_Hf": 0.68}}, "Si_O_Si_bridges": 41, "oxygens_on_one_Si": 13, "O_O_bonds": 0}, "structure_from_the_learned_potentials": {"cell_angstrom": [10.5, 10.5, 29.0], "elements": "O Si Si Si O O O Si O O O Si Si O Si O Si Si Si O Si O O Si O O O Si Si O O O O O Si O O Si O O Si O O O O Si O O Si O O O O Si O Si O O O Si Si O O Si O O O O O O O O O O O O O O O Hf O O O Hf O O O Hf O O Hf O Hf O O O O Hf O O O Hf O O Hf O O Hf Hf Hf O O O Hf O Hf O O O O O Hf Hf Hf Hf O O O Hf Hf O O Hf O O O Hf Hf Hf O Hf O O O In In O In Ba O Ba Ba O In O Ba O O O O O O", "tags": "001111000001101110010001101001100011101001111100110101001111100011011110122121111112121212212111211222211221211221212212121221111222122211212221111111111111111111", "positions_angstrom": [[3.377, 3.662, 5.723], [4.443, 4.417, 6.707], [7.131, 6.555, 8.924], [2.721, 2.705, 14.644], [7.83, 7.328, 12.341], [1.061, 6.398, 11.946], [4.053, 10.207, 8.172], [3.452, 9.07, 7.169], [10.32, 10.194, 5.537], [0.429, 7.787, 6.82], [9.6, 4.135, 7.035], [3.766, 8.669, 11.734], [4.772, 0.261, 9.516], [0.727, 4.237, 5.079], [4.866, 3.499, 15.31], [4.242, 1.863, 9.854], [0.918, 7.762, 11.202], [1.226, 7.245, 8.168], [0.24, 4.218, 8.153], [5.323, 4.812, 16.155], [5.361, 7.169, 6.651], [0.87, 9.965, 7.992], [9.397, 2.346, 5.046], [8.448, 8.259, 11.182], [0.454, 1.339, 9.962], [4.699, 8.564, 6.265], [8.395, 1.838, 10.518], [9.644, 3.925, 5.448], [10.428, 0.563, 8.667], [2.129, 8.817, 11.603], [9.006, 10.304, 9.044], [4.219, 6.012, 6.584], [7.773, 5.666, 7.679], [6.551, 6.678, 5.659], [9.952, 2.495, 10.661], [4.313, 4.438, 10.881], [10.141, 3.739, 9.575], [0.819, 9.331, 6.492], [3.808, 3.843, 14.044], [2.749, 7.837, 8.007], [1.814, 3.294, 5.926], [8.179, 7.504, 9.738], [1.372, 3.431, 15.061], [2.582, 1.231, 13.991], [6.239, 2.77, 14.922], [0.825, 7.994, 16.36], [6.019, 4.172, 6.314], [0.948, 5.666, 8.265], [7.861, 0.381, 10.028], [6.371, 0.496, 9.354], [9.992, 1.498, 7.413], [9.991, 8.569, 11.616], [1.41, 1.772, 5.516], [4.267, 3.418, 9.686], [2.364, 9.515, 6.041], [7.235, 5.285, 6.169], [4.198, 7.22, 10.962], [10.287, 2.795, 12.152], [0.728, 7.777, 9.592], [6.986, 6.547, 13.511], [5.126, 5.924, 11.186], [4.112, 3.984, 8.232], [5.928, 7.349, 8.179], [10.37, 1.303, 5.832], [6.335, 5.71, 10.096], [7.731, 5.246, 14.052], [1.483, 3.366, 7.524], [7.721, 9.745, 11.223], [4.404, 9.873, 10.781], [5.625, 5.977, 12.72], [4.301, 8.775, 13.216], [8.346, 4.826, 5.053], [7.386, 3.717, 17.884], [3.362, 5.311, 22.137], [10.36, 0.06, 22.134], [8.56, 1.389, 20.269], [6.86, 7.838, 21.946], [1.722, 6.66, 20.226], [1.454, 6.503, 16.561], [3.394, 8.026, 19.788], [5.075, 6.737, 20.334], [1.534, 1.41, 20.244], [7.039, 8.872, 17.939], [10.361, 3.837, 23.522], [3.236, 9.403, 18.184], [8.609, 2.544, 23.894], [8.8, 9.191, 19.684], [1.611, 1.174, 22.416], [10.294, 6.468, 18.566], [5.11, 7.796, 23.902], [3.362, 3.836, 23.519], [10.188, 1.241, 18.33], [5.112, 1.173, 22.416], [8.47, 5.822, 16.573], [1.551, 9.207, 20.095], [8.492, 10.141, 16.192], [3.359, 2.585, 21.933], [8.437, 0.018, 18.194], [5.138, 1.385, 20.252], [1.615, 4.984, 23.953], [3.361, 0.058, 22.13], [8.611, 6.429, 22.433], [1.61, 2.543, 23.887], [8.64, 3.918, 20.094], [1.656, 5.454, 18.504], [8.611, 10.24, 23.95], [10.362, 5.313, 22.141], [6.836, 7.877, 19.786], [10.36, 9.093, 23.529], [1.605, 0.113, 18.598], [6.816, 6.322, 18.494], [5.111, 2.542, 23.888], [10.353, 2.589, 21.935], [8.619, 5.334, 18.639], [5.111, 4.982, 23.952], [10.41, 7.997, 19.841], [10.352, 7.84, 21.947], [8.608, 7.797, 23.908], [6.672, 7.619, 14.697], [6.86, 2.586, 21.934], [10.47, 3.982, 18.069], [8.61, 1.176, 22.419], [7.599, 4.119, 15.876], [5.113, 6.425, 22.43], [6.862, 3.836, 23.521], [5.184, 9.183, 19.852], [3.187, 4.135, 18.168], [1.544, 3.942, 20.049], [4.977, 0.116, 18.474], [3.361, 9.092, 23.525], [6.863, 5.312, 22.138], [1.612, 10.239, 23.947], [10.33, 2.741, 19.854], [5.11, 10.238, 23.948], [1.608, 7.797, 23.9], [8.613, 4.984, 23.954], [6.922, 2.643, 19.75], [3.339, 2.854, 19.788], [6.861, 9.091, 23.528], [5.218, 3.823, 19.812], [1.611, 6.426, 22.43], [6.862, 0.058, 22.134], [3.359, 7.836, 21.945], [0.457, 8.865, 17.755], [3.122, 0.073, 15.774], [0.199, 2.533, 16.581], [3.322, 1.35, 18.424], [8.105, 7.92, 16.282], [6.514, 0.101, 14.473], [3.771, 2.437, 15.94], [10.361, 4.98, 13.616], [0.26, 10.314, 13.941], [8.564, 6.703, 20.327], [5.003, 5.316, 18.419], [1.954, 8.819, 15.426], [3.823, 6.984, 15.182], [3.444, 6.715, 18.241], [5.007, 10.29, 16.367], [1.354, 0.784, 16.526], [9.062, 2.928, 15.444], [6.79, 1.137, 18.27], [10.024, 7.978, 15.362]]}, "structure_after_r2SCAN": {"cell_angstrom": [10.5, 10.5, 29.0], "elements": "O Si Si Si O O O Si O O O Si Si O Si O Si Si Si O Si O O Si O O O Si Si O O O O O Si O O Si O O Si O O O O Si O O Si O O O O Si O Si O O O Si Si O O Si O O O O O O O O O O O O O O O Hf O O O Hf O O O Hf O O Hf O Hf O O O O Hf O O O Hf O O Hf O O Hf Hf Hf O O O Hf O Hf O O O O O Hf Hf Hf Hf O O O Hf Hf O O Hf O O O Hf Hf Hf O Hf O O O In In O In Ba O Ba Ba O In O Ba O O O O O O", "tags": "001111000001101110010001101001100011101001111100110101001111100011011110122121111112121212212111211222211221211221212212121221111222122211212221111111111111111111", "positions_angstrom": [[3.377, 3.662, 5.723], [4.443, 4.417, 6.707], [7.104, 6.514, 8.915], [2.756, 2.166, 14.119], [7.736, 7.13, 12.195], [1.129, 6.118, 11.655], [4.053, 10.207, 8.172], [3.452, 9.07, 7.169], [10.32, 10.194, 5.537], [0.429, 7.787, 6.82], [9.6, 4.135, 7.035], [3.737, 8.608, 11.73], [4.766, 0.217, 9.538], [0.727, 4.237, 5.079], [4.944, 2.972, 14.64], [4.266, 1.821, 9.806], [0.934, 7.57, 11.139], [1.226, 7.245, 8.168], [0.24, 4.218, 8.153], [5.449, 4.2, 15.584], [5.361, 7.169, 6.651], [0.87, 9.965, 7.992], [9.397, 2.346, 5.046], [8.449, 8.102, 11.149], [0.472, 1.334, 9.943], [4.699, 8.564, 6.265], [8.424, 1.768, 10.529], [9.644, 3.925, 5.448], [10.428, 0.563, 8.667], [2.104, 8.625, 11.642], [9.018, 10.278, 9.027], [4.219, 6.012, 6.584], [7.773, 5.666, 7.679], [6.551, 6.678, 5.659], [9.964, 2.478, 10.654], [4.204, 4.428, 10.816], [10.115, 3.707, 9.539], [0.819, 9.331, 6.492], [3.791, 3.33, 13.48], [2.749, 7.837, 8.007], [1.814, 3.294, 5.926], [8.182, 7.456, 9.666], [1.486, 2.874, 14.769], [2.479, 0.766, 13.377], [6.331, 2.301, 14.177], [1.021, 7.284, 15.884], [6.019, 4.172, 6.314], [0.948, 5.666, 8.265], [7.893, 0.306, 10.062], [6.378, 0.386, 9.434], [9.992, 1.498, 7.413], [9.988, 8.283, 11.632], [1.41, 1.772, 5.516], [4.186, 3.371, 9.67], [2.364, 9.515, 6.041], [7.235, 5.285, 6.169], [4.249, 7.189, 10.992], [10.344, 2.804, 12.109], [0.709, 7.823, 9.551], [7.085, 6.11, 13.313], [5.09, 5.829, 11.145], [4.112, 3.984, 8.232], [5.928, 7.349, 8.179], [10.37, 1.303, 5.832], [6.292, 5.639, 10.036], [7.886, 4.76, 13.582], [1.483, 3.366, 7.524], [7.814, 9.634, 11.236], [4.316, 9.81, 10.753], [5.612, 5.709, 12.654], [4.319, 8.808, 13.195], [8.346, 4.826, 5.053], [7.347, 3.136, 17.355], [3.565, 4.463, 21.595], [10.564, -0.788, 21.592], [8.723, 0.54, 19.698], [7.063, 6.99, 21.404], [1.914, 5.845, 19.687], [1.687, 5.808, 16.057], [3.608, 7.217, 19.298], [5.35, 5.881, 19.767], [1.758, 0.602, 19.684], [7.019, 8.363, 17.533], [10.565, 2.989, 22.98], [3.503, 8.531, 17.671], [8.813, 1.695, 23.352], [8.977, 8.321, 19.122], [1.814, 0.326, 21.874], [10.507, 5.711, 18.03], [5.313, 6.948, 23.36], [3.565, 2.988, 22.977], [10.43, 0.477, 17.823], [5.316, 0.325, 21.874], [8.809, 4.992, 16.034], [1.789, 8.416, 19.564], [8.806, 9.394, 15.867], [3.563, 1.736, 21.391], [8.636, -0.657, 17.848], [5.37, 0.565, 19.708], [1.818, 4.135, 23.411], [3.564, -0.79, 21.588], [8.814, 5.581, 21.892], [1.813, 1.695, 23.345], [8.818, 3.076, 19.499], [1.884, 4.646, 17.974], [8.814, 9.392, 23.408], [10.565, 4.465, 21.599], [7.011, 7.139, 19.295], [10.563, 8.245, 22.987], [1.896, -0.674, 18.015], [7.077, 5.782, 17.759], [5.314, 1.694, 23.346], [10.557, 1.74, 21.393], [8.834, 4.568, 18.119], [5.315, 4.134, 23.41], [10.663, 7.212, 19.321], [10.555, 6.992, 21.405], [8.812, 6.949, 23.366], [6.834, 7.055, 14.597], [7.063, 1.738, 21.392], [10.635, 3.231, 17.566], [8.814, 0.328, 21.877], [7.713, 3.448, 15.333], [5.316, 5.577, 21.888], [7.066, 2.987, 22.98], [5.336, 8.385, 19.453], [3.42, 3.328, 17.658], [1.747, 3.142, 19.509], [5.242, -0.735, 17.95], [3.564, 8.243, 22.983], [7.066, 4.463, 21.596], [1.815, 9.39, 23.405], [10.565, 1.955, 19.334], [5.313, 9.39, 23.406], [1.812, 6.949, 23.358], [8.816, 4.136, 23.412], [7.064, 1.879, 19.23], [3.55, 2.025, 19.25], [7.064, 8.243, 22.986], [5.396, 3.042, 19.353], [1.814, 5.578, 21.888], [7.065, -0.79, 21.592], [3.562, 6.988, 21.403], [0.698, 8.124, 17.279], [3.316, -0.546, 14.878], [0.312, 1.777, 16.088], [3.582, 0.536, 17.884], [8.297, 7.169, 16.081], [6.873, -0.285, 14.374], [3.961, 1.782, 15.253], [10.675, 4.829, 13.635], [0.151, 9.741, 13.87], [8.713, 5.85, 19.78], [5.314, 4.483, 17.879], [2.054, 8.154, 14.924], [4.251, 6.766, 15.382], [3.689, 5.865, 17.774], [5.063, 9.582, 15.85], [1.614, 0.09, 15.991], [9.022, 2.006, 15.081], [6.976, 0.489, 17.67], [10.145, 7.228, 14.992]]}, "run_times": ["melt and quench of 2 cells with the learned potential PET-MAD, 64 runs (162 atoms): 2,210 to 11,181 s each on 4 vCPUs (AMD EPYC, Intel Xeon).", "r²SCAN relaxation, 127 runs (162 atoms): 112 to 1,257 s each on 16 vCPUs (AMD EPYC, Intel Xeon).", "HSE06 single point, 4 runs (162 atoms): 539 to 985 s each on 16 vCPUs (AMD EPYC, Intel Xeon)."]}